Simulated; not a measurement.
{"formula": "CsSrFeF6", "space_group": "Imma", "property": "magnetic ordering temperature, exchange couplings and magnons", "method": {"name": "r²SCAN+U (U = 2.5 eV on Fe) fit to collinear orders' energies, with a classical Monte Carlo", "program": "The DFT code and UppASD 6.0.2", "known_error": "On oxides and fluorides with a U it was mostly too low, and came within a quarter of the measured ordering temperature for 7 of 9 in our first test but only 1 of 11 in a second, where it gave 0.1 to 2 times the measured one, and it was far too high for a ferromagnetic iodide."}, "notes": ["The couplings are from the energies of collinear orders, with the relaxed crystal held. 13 runs were made, in cells of up to 36 atoms. The k-meshes have 16 to 27 points.", "The magnons are from linear spin-wave theory without anisotropy.", "The Curie–Weiss temperature is much rougher than an ordering temperature, and can have the wrong sign where couplings compete.", "A coupling's neighbours are the number of such pairs that an atom of its first site has, on average.", "With the same couplings, quantum spins S would have mean-field and Curie–Weiss temperatures (S + 1)/S times as large as these classical ones.", "With a U the couplings and magnons may still be too strong. Classical spins order too low, which can hide that in the temperature.", "The remaining notes are on the crystal's structure and ground state.", "In our tests on five chlorides and bromides, the gap in r²SCAN with a U was up to 1.5 eV too narrow. We have tested no fluoride, whose gap may be several eV too narrow.", "r²SCAN+U can choose the wrong magnetic order, or give one to a crystal that really has none."], "caution": "Some of these results are doubtful; see the notes after them.", "values": {"neel_temperature_K": null, "mean_field_temperature_K": 144, "curie_weiss_temperature_K": -146, "model_keeps_the_order": true, "magnon_bandwidth_meV": 15, "fastest_magnon_speed_km_per_s": 8.4, "slowest_magnon_speed_km_per_s": 1.5, "mean_spins_with_what_they_induce_μB": {"Fe": 5.0}, "chief_couplings": [{"pair": "Fe–Fe", "distance_Å": 3.82, "neighbours": 2, "spins": "opposed", "J_meV": -18.2}, {"pair": "Fe–Fe", "distance_Å": 6.58, "neighbours": 4, "spins": "opposed", "J_meV": -0.27}, {"pair": "Fe–Fe", "distance_Å": 7.61, "neighbours": 4, "spins": "parallel", "J_meV": -0.01}, {"pair": "Fe–Fe", "distance_Å": 7.63, "neighbours": 2, "spins": "parallel", "J_meV": -0.14}]}, "structure": {"cell": {"a": 7.631, "b": 8.113, "c": 10.364}, "sites": [["Cs", "4e", 0, 0.25, 0.5992], ["Sr", "4a", 0, 0, 0], ["Fe", "4c", 0.25, 0.25, 0.25], ["F", "4e", 0, 0.25, 0.1993], ["F", "4e", 0, 0.25, 0.8857], ["F", "16j", 0.2256, 0.0828, 0.3796]], "relaxed_in": "r²SCAN+U (U = 2.5 eV on Fe)", "starting_structure": "a calculated one from the Alexandria database"}, "ground_state": {"method": "r²SCAN+U", "program": "dft", "energy_above_hull_meV_per_atom": 29, "magnetic_order": "antiferromagnetic"}, "notes_on_the_results": {"notes": ["They are fitted to E = −Σ J e·e over pairs of unit vectors, so a positive J favours parallel spins. There are 5 couplings, out to 7.6 Å, which take in those of longer bonds. Of the couplings, 1 is too small to tell from none, and taken as none. The fit misses the energies by 0.01 meV per spin, where those energies span 38 meV per spin.", "All of one atom's couplings add up to: Fe +37.2 meV. In such a sum each counts as positive where it favours this order. In the model, parallel spins lie 38 meV per spin above this order, with the structure held.", "In the model this order is stable against every small turn, so no spiral, canting or other order lies lower.", "In a classical Monte Carlo (UppASD) it orders at 33 K, against 144 K in mean field. Its couplings of over a twentieth of the strongest join the spins only into chains. The Monte Carlo's figure then rests on what little holds the order together, and on the shape of the sample that was simulated, so it isn't given as a value. Whether and where the real crystal orders would also depend on quantum fluctuations and on the anisotropy, which is left out."]}, "run_times": {"this_property": ["r²SCAN+U single point, 2 runs (18 atoms, 3×3×3 k-mesh, spin-polarised): 22 to 25 s each on 4 vCPUs (Intel Xeon).", "r²SCAN+U single point, 11 runs (36 atoms, spin-polarised): from 16 s (18 k-points) to 34 s (16 k-points) on 16 vCPUs (Intel Xeon), summing to 4.1 min.", "UppASD, classical Heisenberg Monte Carlo temperature scan with the model's ground state and spin waves (2 spins and 12 couplings per cell, supercells of some thousands of spins): 36 s on 16 vCPUs (AMD EPYC).", "Together these used 78 vCPU-minutes."]}}